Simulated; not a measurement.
{"formula": "SrPdAu4", "space_group": "P-6m2", "property": "relaxed structure and formation energy", "method": {"name": "r²SCAN", "program": "dft", "known_error": "On alloys and other crystals with few anions or none in our tests, it missed measured formation enthalpies by 0.05 eV per atom and volumes by 1.5% on average. Its competing phases and elements may have used any of our builds. Put on one zero, their energies agreed within 0.13 meV per atom in nine of ten, but about one magnetic run in fifty ended in another state."}, "notes": ["A learned potential took the relaxation's first steps, and DFT finished it. No distortion of lower symmetry was looked for, except any that an order of spins or orbitals brings, so the crystal may be unstable against one.", "The values with spin–orbit coupling rest on a further run, with no atom moved. All the others leave it out.", "The hull is built from a list of measured and predicted phases of these elements, in the same method. Most of those were relaxed by a learned potential and then loosely by DFT, which in a few left the potential's cell as it was.", "In our tests the cohesive energies of 22 transition metals missed by 0.4 eV per atom on average, and a compound carries its elements' errors in proportion.", "The states at the Fermi level are averaged over about 0.1 eV.", "A label such as Au1 counts that element's sites, in the structure's order.", "The formation energy is relative to fcc Sr (ferromagnetic in r²SCAN, unlike the real metal; the moments lower that metal by about 8 meV per Sr atom), fcc Pd (ferromagnetic in r²SCAN, unlike the real metal; the moments lower that metal by about 10 meV per Pd atom) and fcc Au.", "Our list of phases has no other structure of this formula, so none was compared."], "structure": {"cell": {"a": 5.607, "c": 4.556}, "sites": [["Sr", "1a", 0, 0, 0], ["Pd", "1c", "1/3", "2/3", 0], ["Au", "1e", "2/3", "1/3", 0], ["Au", "3k", 0.4987, 0.5013, 0.5]], "relaxed_in": "r²SCAN", "before_relaxation": {"source": "a calculated one, made by putting other elements into a structure from the Materials Project or the Crystallography Open Database and relaxing it with the learned potential PET-OMat", "space_group": "P-6m2", "cell": {"a": 5.639, "c": 4.624}, "sites": [["Sr", "1a", 0, 0, 0], ["Pd", "1c", "1/3", "2/3", 0], ["Au", "1e", "2/3", "1/3", 0], ["Au", "3k", 0.4989, 0.5011, 0.5]]}}, "values": {"formation_energy_eV_per_atom": -0.532, "energy_above_hull_meV_per_atom": 0, "cohesive_energy_eV_per_atom": 3.8, "band_gap_eV": 0.0, "states_at_fermi_level_per_eV_per_atom": 0.27, "unenhanced_sommerfeld_coefficient_mJ_per_K2_per_mol_of_atoms": 0.64, "density_g_per_cm3": 13.14, "volume_Å3_per_atom": 20.68, "magnetic_order": "none", "formation_energy_with_spin_orbit_eV_per_atom": -0.541, "band_gap_with_spin_orbit_eV": 0.0, "states_at_fermi_level_with_spin_orbit_per_eV_per_atom": 0.27, "dimensions_of_bonding": 3, "is_polar": false, "nearest_neighbours_Å": {"Au–Au": 2.78, "Pd–Au": 2.79, "Sr–Pd": 3.24}, "neighbours": {"Sr": "3 Pd at 3.24 Å and 15 Au (3 at 3.24 and 12 at 3.61 Å)", "Pd": "9 Au (6 at 2.79 and 3 at 3.24 Å) and 3 Sr at 3.24 Å", "Au1": "6 Au at 2.80 Å, 3 Sr at 3.24 Å and 3 Pd at 3.24 Å", "Au2": "6 Au (2 at 2.78, 2 at 2.80 and 2 at 2.83 Å), 2 Pd at 2.79 Å and 4 Sr at 3.61 Å [icosahedron]"}, "lowest_mixture_of_other_formulas": [{"formula": "SrAu5", "space_group": "P6/mmm", "share_of_atoms": 0.5, "formation_energy_eV_per_atom": -0.482, "structure_is_from": "the Materials Project"}, {"formula": "SrPd2Au3", "space_group": "P6/mmm", "share_of_atoms": 0.5, "formation_energy_eV_per_atom": -0.543, "structure_is_by_analogy": true}], "energy_above_that_mixture_meV_per_atom": -19}, "notes_on_the_results": {"notes": ["The relaxed crystal is itself among the listed phases, one built by analogy with a form of EuPdCu₄.", "No lower state came from starting with parallel spins.", "Its electrons could fill whole bands, but these overlap the next by at least 1.35 eV."]}, "run_times": {"relaxation_and_ground_state": ["The learned potential PET-MAD, first guess at the structure, which DFT may not use (6 atoms): 13 s on 4 vCPUs (AMD EPYC).", "r²SCAN single point, 5 runs (6 atoms): from 10 s (392 k-points, light settings) to 19 s (392 k-points, spin-polarised, light settings) on 4 vCPUs, summing to 74 s.", "r²SCAN relaxation (6 atoms, 392 k-points, 5 steps): 22 s on 4 vCPUs (Intel Xeon).", "r²SCAN single point with band energies (6 atoms, 441 k-points, bands at 166 k-points): 40 s on 4 vCPUs (Intel Xeon).", "r²SCAN single point with density of states (6 atoms, 175 k-points, 1,400-point k-mesh for the density of states): 21 s on 4 vCPUs (AMD EPYC).", "r²SCAN+SOC single point with density of states (6 atoms, 175 k-points, 1,400-point k-mesh for the density of states): 17 s on 16 vCPUs (AMD EPYC).", "Together these used 16 vCPU-minutes."]}}